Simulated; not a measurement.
{"formula": "Cs2Li2VTe4", "space_group": "C222", "property": "electric field gradients and quadrupole couplings", "method": {"name": "r²SCAN+rVV10", "program": "dft", "known_error": "In our tests on 74 crystals, none a known magnet or with a U, 83 quadrupole couplings lay typically 10% from the measured ones, but small ones can be far off, and in four salts with nearly degenerate d orbitals Fe's Mössbauer splittings were mostly 1.6 to 3 times too large."}, "notes": ["The gradients are for atoms at rest. Vzz is the tensor's principal value of largest size. A coupling is the size of eQVzz/h, for the isotope's tabulated quadrupole moment Q (Stone, IAEA, INDC(NDS)-0833, 2021). A site's number counts its element's sites in the structure's order.", "Spin–orbit coupling is left out, which can move the gradients at and beside Te. In our tests it moved some heavy elements' by next to nothing, and Bi's in Bi₂Se₃ by over half.", "The gradients are those of the magnetic state, whose order, uneven filling of the orbitals or slight distortion can give a site a gradient or an asymmetry that the structure's symmetry forbids. Where it makes a site's atoms differ, the largest is given. An NQR line leaves out the hyperfine field of that order, which would split it.", "The remaining notes are on the crystal's structure and ground state.", "r²SCAN+rVV10 can give a metal moments that are too large, or that the real one lacks, and can choose the wrong order."], "caution": "Some of these results are doubtful; see the notes after them.", "structure": {"cell": {"a": 6.617, "b": 14.596, "c": 6.586}, "sites": [["Cs", "4k", 0.25, 0.25, 0.2676], ["Li", "2a", 0, 0, 0], ["Li", "2c", 0.5, 0, 0.5], ["V", "2b", 0, 0.5, 0], ["Te", "8l", 0.2279, 0.4003, 0.7743]], "relaxed_in": "r²SCAN+rVV10", "starting_structure": "a calculated one, made by putting other elements into a structure from the Materials Project or the Crystallography Open Database and relaxing it with the learned potential PET-OMat"}, "values": {"sites": {"Cs": {"Vzz_1e21_V_per_m2": -4.03, "asymmetry": 0.75, "isotope": "133Cs", "quadrupole_coupling_size_MHz": 0.335, "highest_NQR_line_MHz": 0.067}, "Li1": {"Vzz_1e21_V_per_m2": -0.04}, "Li2": {"Vzz_1e21_V_per_m2": -0.04, "asymmetry": 0.79, "isotope": "7Li", "quadrupole_coupling_size_MHz": 0.042, "highest_NQR_line_MHz": 0.023}, "V": {"Vzz_1e21_V_per_m2": 5.74, "asymmetry": 0.11, "Vzz_axis": "along b", "isotope": "51V", "quadrupole_coupling_size_MHz": 7.21, "highest_NQR_line_MHz": 1.54}, "Te": {"Vzz_1e21_V_per_m2": -6.72, "asymmetry": 0.96}}}, "ground_state": {"method": "r²SCAN+rVV10", "program": "dft", "energy_above_hull_meV_per_atom": 8, "magnetic_order": "ferromagnetic", "kind_of_order_is_decided_in_this_method": false}, "notes_on_the_results": {"notes": ["By Löwdin's projections, V's d orbitals hold 3.76 electrons, and dxy + dx²−y² − (dxz + dyz)/2 − dz² is +0.40, with z along the axis of Vzz. These counts move charge from anions to cations, so they compare only between sites with like neighbours, and to about 0.03 electron. A positive imbalance makes Vzz more positive, but uneven p orbitals, which aren't counted, often outweigh it.", "At Cs, Li1, Li2 and Te, a coarser mesh of k-points may change the gradient by up to a quarter, or by 0.04 × 10²¹ V/m² where it is small.", "At Li1 the asymmetry comes out as 0.74, and 7Li's coupling and highest NQR line as 0.038 and 0.021 MHz. Only Vzz is given as a value, and it shows only that the gradient is near zero, since in a metal so small a one may be mostly the k-mesh's noise.", "Where the asymmetry is near 1, Vzz's sign and axis say little.", "The remaining notes are on the crystal's structure and ground state.", "The magnetic order is undecided, since the lowest states are too close to rank with confidence."]}, "run_times": {"this_property": ["r²SCAN+rVV10 single point with electric field gradients, 2 runs (9 atoms, spin-polarised): 2.3 min (640 k-points) and 3.2 min (1,400 k-points) on 16 vCPUs (Intel Xeon).", "r²SCAN+rVV10 single point (9 atoms, 288 k-points, spin-polarised): 99 s on 16 vCPUs (Intel Xeon).", "Together these used 1.9 vCPU-hours."]}}